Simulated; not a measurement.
{"formula": "C12H8CdN2O4S", "space_group": "P-42_1m", "property": "orbital make-up of the electronic states", "method": {"name": "r²SCAN+rVV10, with Löwdin's projections of the states", "program": "our DFT code", "known_error": "In our tests on 61 crystals, our DFT code and VASP agreed within 0.05 eV on a centre and 1 point on a share nine times in ten, but another choice of orbitals often changes a share by 10 to 60% of itself, and typically moves a centre by 0.1 eV, or by 0.3 for an early metal's d and 0.7 for a metal's p."}, "notes": ["Our DFT code projects the states on free atoms' orbitals, made orthogonal by Löwdin's method, and our own script averages over energy, so counts and shares are approximate.", "A shell's centre is the mean energy of the middle 80% of its filled states, over all its element's atoms, and its marks are the means around their 10% and 90% points. Its count includes its share of the bonds, so a formally empty shell has one too.", "In our tests against measurement (in arXiv:1505.05245 and arXiv:2007.11150), r²SCAN put the d states of Zn and Cd 1.6 to 3.2 eV too high.", "Energies are from the valence-band top, and states are counted down to −12 eV, or −17 for Cd 4d. A shell may have gaps between its marks, so its centre is a mean and needn't be a level. Weight in a distant band can pull a mark far out, and the centre too.", "The shares of the highest filled and the lowest empty state are means over any states that are degenerate with them. Those within 0.3 eV can differ, since a flatter band nearby can outweigh that state.", "The rest of the states lies in shells that aren't named, such as most elements' outer s, or in no orbital, as between the atoms. Most metals' empty p shells aren't projected on, so their neighbours' counts and shares take in part of that weight.", "The remaining notes are on the crystal's structure and ground state.", "The gap in r²SCAN+rVV10 is typically 20 to 30% too narrow, by our tests."], "caution": "Some of these results are doubtful; see the notes after them.", "structure": {"cell": {"a": 6.857, "c": 14.312}, "sites": [["N", "2c", 0, 0.5, 0.1275], ["N", "2c", 0, 0.5, 0.7987], ["H", "4e", 0.2128, 0.7128, 0.1341], ["H", "4e", 0.2116, 0.7116, 0.7937], ["H", "4e", 0.2222, 0.7222, 0.3075], ["H", "4e", 0.222, 0.722, 0.6183], ["Cd", "2c", 0, 0.5, 0.966], ["C", "2c", 0, 0.5, 0.322], ["C", "2c", 0, 0.5, 0.4208], ["C", "2c", 0, 0.5, 0.5055], ["C", "2c", 0, 0.5, 0.6042], ["C", "4e", 0.1191, 0.6191, 0.175], ["C", "4e", 0.1189, 0.6189, 0.7514], ["C", "4e", 0.124, 0.624, 0.2716], ["C", "4e", 0.1241, 0.6241, 0.6546], ["O", "8f", 0.0168, 0.8268, 0.9387], ["S", "2a", 0, 0, 0]], "relaxed_in": "r²SCAN+rVV10", "starting_structure": "a measured one from the Crystallography Open Database"}, "values": {"filled_shells": {"N 2p": {"electrons_per_atom": 3.6, "centre_eV": -4.55, "lower_mark_eV": -10.1, "upper_mark_eV": -1.3}, "H 1s": {"electrons_per_atom": 0.7, "centre_eV": -6.3, "lower_mark_eV": -10.3, "upper_mark_eV": -3.6}, "Cd 4d": {"electrons_per_atom": 10.0, "centre_eV": -6.07, "lower_mark_eV": -7.2, "upper_mark_eV": -4.3}, "C 2p": {"electrons_per_atom": 2.7, "centre_eV": -5.19, "lower_mark_eV": -9.8, "upper_mark_eV": -1.6}, "O 2p": {"electrons_per_atom": 5.0, "centre_eV": -2.82, "lower_mark_eV": -7.1, "upper_mark_eV": -0.3}, "S 3p": {"electrons_per_atom": 1.2, "centre_eV": -6.01, "lower_mark_eV": -7.3, "upper_mark_eV": -3.5}}, "shares_within_0.3_eV_of_the_valence_band_top_percent": {"O 2p": 90, "Cd 4d": 4, "N 2p": 3, "C 2p": 1, "the rest": 2}, "shares_within_0.3_eV_of_the_conduction_band_bottom_percent": {"C 2p": 75, "N 2p": 22, "the rest": 3}, "shares_of_the_highest_filled_state_percent": {"O 2p": 92, "Cd 4d": 6, "C 2p": 1, "the rest": 1}, "shares_of_the_lowest_empty_state_percent": {"C 2p": 75, "N 2p": 22, "the rest": 3}}, "ground_state": {"method": "r²SCAN+rVV10", "program": "our DFT code", "energy_above_hull_meV_per_atom": 310, "magnetic_order": "none"}, "notes_on_the_results": {"notes": ["What a shell has below the lowest energy that is counted, as in the 2s bands of N, O and F, is left out, so its count can be short. That limit may run through a band here, so the marks and centres of N 2p and H 1s may depend on it."]}, "run_times": {"this_property": ["Our DFT code, r²SCAN+rVV10 single point with density of states (56 atoms, 48 k-points, 256-point k-mesh for the density of states): 2.5 min on 16 vCPUs (AMD EPYC)."]}}